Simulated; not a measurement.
{"material": "amorphous Ga₂₀Ge₁₈S₅₀Se₁₂", "nominal_atomic_percent": {"Ga": 20.0, "Ge": 18.0, "S": 50.0, "Se": 12.0}, "how_its_cells_were_made": "A learned potential (a NEP) cooled 6 melts of about 100 atoms (starting temperature 1200 K) at 0.7 K/ps, under 0.3 GPa, and another, PET-MAD, annealed them. VASP, in r²SCAN+rVV10 without spin, then relaxed each glass's atoms and volume at 0 K. The melts were cooled under a load, which was chosen to bring six trial glasses near their measured densities. So fast a quench leaves more disorder than a real glass has, and the composition may really crystallise or unmix.", "cell": "Number 6 of 6. One cell's values scatter about the glass's.", "atoms_in_the_cell": {"Ga": 20, "Ge": 18, "S": 50, "Se": 12}, "structure": {"method": "A learned potential's quench, last relaxed in r²SCAN+rVV10 by our DFT code.", "cubic_cell_side_angstrom": 13.566, "positions_angstrom": {"Ga": [[9.23, 2.03, 13.37], [6.38, 4.46, 1.05], [2.93, 4.02, 0.9], [12.98, 9.15, 2.42], [7.11, 2.35, 3.15], [13.1, 7.61, 6.35], [6.83, 7.82, 7.78], [11.56, 4.93, 4.61], [9.47, 13.46, 5.06], [12.88, 7.43, 12.88], [3.17, 7.21, 7.15], [9.43, 0.05, 8.67], [6.48, 1.29, 6.32], [4.92, 9.6, 5.05], [4.32, 10.25, 8.69], [11.13, 5.75, 1.83], [12.01, 1.85, 6.51], [0.91, 10.28, 8.59], [13.16, 13.07, 9.09], [3.96, 1.32, 4.09]], "Ge": [[6.43, 12.37, 3.89], [7.65, 10.32, 10.02], [11.08, 4.68, 12.09], [2.65, 12.68, 6.59], [6.47, 9.86, 13.44], [0.92, 4.38, 6.88], [4.84, 4.32, 11.41], [0.58, 12.17, 0.92], [3.08, 13.18, 10.41], [1.42, 1.42, 1.18], [9.68, 10.3, 0.34], [12.72, 10.15, 11.78], [10.25, 9.07, 4.41], [8.02, 13.11, 12.55], [6.2, 6.54, 4.84], [6.5, 3.72, 9.0], [11.46, 5.17, 8.3], [4.33, 6.95, 13.52]], "S": [[4.67, 2.5, 5.86], [3.89, 7.52, 4.96], [11.28, 2.59, 12.7], [13.11, 7.04, 1.57], [0.48, 12.04, 7.14], [10.76, 3.86, 6.52], [7.45, 1.68, 8.41], [13.55, 4.73, 8.85], [9.48, 13.47, 0.57], [13.09, 5.49, 11.82], [10.19, 6.63, 3.78], [12.52, 12.0, 12.95], [2.53, 13.18, 0.42], [5.1, 10.76, 3.16], [1.14, 8.06, 7.97], [7.91, 9.28, 1.46], [9.88, 5.92, 13.51], [3.6, 0.23, 8.16], [13.19, 0.37, 1.92], [4.73, 7.98, 8.75], [8.28, 1.94, 5.03], [6.14, 12.06, 13.08], [2.57, 10.76, 10.06], [6.49, 6.43, 0.02], [2.52, 2.64, 2.76], [7.57, 1.56, 11.85], [3.11, 6.14, 1.6], [8.56, 12.07, 3.5], [5.68, 0.6, 2.62], [1.21, 3.09, 13.34], [11.47, 1.12, 8.74], [11.06, 8.72, 12.26], [0.16, 5.74, 5.18], [12.43, 10.78, 9.58], [10.96, 10.15, 2.32], [6.95, 4.88, 10.87], [8.62, 8.81, 8.74], [3.39, 10.47, 6.59], [1.24, 10.35, 1.94], [7.36, 8.88, 11.66], [5.88, 12.7, 5.97], [4.85, 3.15, 13.38], [11.6, 0.5, 4.82], [4.44, 3.06, 9.63], [8.35, 3.36, 1.49], [0.89, 8.86, 12.06], [3.02, 4.97, 7.18], [6.96, 8.87, 5.73], [0.67, 2.3, 6.23], [11.77, 3.78, 2.73]], "Se": [[9.12, 12.09, 7.0], [6.99, 5.42, 7.12], [0.86, 0.6, 10.63], [9.31, 12.03, 10.71], [4.18, 9.29, 0.07], [2.35, 13.15, 4.36], [3.32, 6.08, 11.51], [9.89, 4.7, 9.96], [12.78, 9.44, 4.88], [6.02, 11.76, 9.23], [5.59, 4.21, 3.26], [11.09, 7.35, 7.54]]}}, "density": {"method": "The volume that VASP's r²SCAN+rVV10 gave after the learned potential's quench.", "known_error": "It was about 4% under the measured density in 32 chalcogenide glasses and films.", "g_per_cm3": 3.49}, "thermal_conductivity": {"method": "Calculated by the harmonic theory of Allen and Feldman, in r²SCAN+rVV10 without spin, by our plane-wave PAW DFT code. That relaxed the cell's atoms again at its volume, to 0.003 eV/Å, and found its force constants by perturbation theory, at 420 eV and Γ. They were interpolated to 4×4×4 wavevectors, with the long-ranged forces of the Born charges. A mode's diffusivity sums its couplings to the others by the heat flux, and we gave that sum's delta function a Gaussian's standard deviation of 0.59 meV, which is four spacings of the lower half of the modes. The modes have Bose–Einstein statistics, and the structure is frozen at every temperature. Anharmonicity, the long free paths of sound waves, any electrons' heat and a film's interfaces are left out.", "known_error": "It usually reads low, and it failed its check on changes. For about 35 chalcogenide glasses and films at room temperature, it gave a median of about 0.75 of the measured value, and 0.6 to 1.15 for eight in ten. Most bulk selenides read about 0.7, as did Ge₂Sb₂Te₅, the best-measured film, while one laboratory's films and two Te-rich glasses mostly read high. It followed the changes among bulk Ge–Ga–Se glasses, but among like tellurides it did worse than assuming none. Other temperatures are unchecked, and many such glasses soften or crystallise below 600 K.", "at_300_k_w_per_m_k": 0.246, "along_x_y_and_z_at_300_k_w_per_m_k": [0.202, 0.289, 0.248], "by_temperature_w_per_m_k": {"100 K": 0.199, "150 K": 0.223, "200 K": 0.235, "250 K": 0.242, "300 K": 0.246, "400 K": 0.251, "500 K": 0.253, "600 K": 0.254}}, "dielectric_response": {"method": "Perturbation theory in r²SCAN+rVV10 by our DFT code, on one shifted k-point, with the ions' part from the harmonic modes at Γ. One soft mode can dominate that part in a cell.", "known_error": "These weren't checked against measurements, and defect levels in a quenched cell's gap can inflate them. In 99 chalcogenide cells the electronic constant was a median 6% above that of a method in VASP, and the static one 9%.", "electronic_dielectric_constant": 5.78, "static_dielectric_constant": 10.2, "mean_born_charges_e": {"Ga": 2.42, "Ge": 2.56, "S": -1.57, "Se": -1.33}}, "run_times": ["r²SCAN+rVV10 relaxation, perturbation theory with a field and Allen–Feldman sums in our DFT code (100 atoms): 2,192 s on 16 vCPUs (AMD EPYC)."]}